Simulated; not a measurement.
{"formula": "MgPt3(SO4)6", "space_group": "R3", "property": "electric field gradients and quadrupole couplings", "method": {"name": "r²SCAN", "program": "dft", "known_error": "In our tests on 74 crystals, none a known magnet or with a U, 83 quadrupole couplings lay typically 10% from the measured ones, but small ones can be far off, and in four salts with nearly degenerate d orbitals Fe's Mössbauer splittings were mostly 1.6 to 3 times too large."}, "notes": ["The gradients are for atoms at rest. Vzz is the tensor's principal value of largest size. A coupling is the size of eQVzz/h, for the isotope's tabulated quadrupole moment Q (Stone, IAEA, INDC(NDS)-0833, 2021). A site's number counts its element's sites in the structure's order.", "Spin–orbit coupling is left out, which can move the gradients at and beside Pt. In our tests it moved some heavy elements' by next to nothing, and Bi's in Bi₂Se₃ by over half.", "The gradients are those of the magnetic state, whose order, uneven filling of the orbitals or slight distortion can give a site a gradient or an asymmetry that the structure's symmetry forbids. Where it makes a site's atoms differ, the largest is given. An NQR line leaves out the hyperfine field of that order, which would split it.", "The remaining notes are on the crystal's structure and ground state.", "With spin–orbit coupling a gap in r²SCAN is usually too narrow, so it needn't be nearer the real one than the gap without.", "The magnetic orders were compared without spin–orbit coupling, which is strong on Pt, and can change which is lowest.", "r²SCAN can choose the wrong magnetic order, or give one to a crystal that really has none."], "caution": "Some of these results are doubtful; see the notes after them.", "values": {"sites": {"Mg": {"Vzz_1e21_V_per_m2": -0.79, "asymmetry": 0.0, "Vzz_axis": "along c", "isotope": "25Mg", "quadrupole_coupling_size_MHz": 3.82, "highest_NQR_line_MHz": 1.15}, "Pt1": {"Vzz_1e21_V_per_m2": null}, "Pt2": {"Vzz_1e21_V_per_m2": null}, "Pt3": {"Vzz_1e21_V_per_m2": null}, "S1": {"Vzz_1e21_V_per_m2": 3.15, "asymmetry": 0.94, "isotope": "33S", "quadrupole_coupling_size_MHz": 5.28, "highest_NQR_line_MHz": 3.0}, "S2": {"Vzz_1e21_V_per_m2": 3.07, "asymmetry": 0.92, "isotope": "33S", "quadrupole_coupling_size_MHz": 5.15, "highest_NQR_line_MHz": 2.91}, "O1": {"Vzz_1e21_V_per_m2": 13.6, "asymmetry": 0.11, "isotope": "17O", "quadrupole_coupling_size_MHz": 8.39, "highest_NQR_line_MHz": 2.51}, "O2": {"Vzz_1e21_V_per_m2": 13.0, "asymmetry": 0.12, "isotope": "17O", "quadrupole_coupling_size_MHz": 8.04, "highest_NQR_line_MHz": 2.4}, "O3": {"Vzz_1e21_V_per_m2": 16.5, "asymmetry": 0.72, "isotope": "17O", "quadrupole_coupling_size_MHz": 10.2, "highest_NQR_line_MHz": 2.84}, "O4": {"Vzz_1e21_V_per_m2": 16.6, "asymmetry": 0.48, "isotope": "17O", "quadrupole_coupling_size_MHz": 10.3, "highest_NQR_line_MHz": 2.96}, "O5": {"Vzz_1e21_V_per_m2": 14.5, "asymmetry": 0.09, "isotope": "17O", "quadrupole_coupling_size_MHz": 8.96, "highest_NQR_line_MHz": 2.68}, "O6": {"Vzz_1e21_V_per_m2": 13.3, "asymmetry": 0.33, "isotope": "17O", "quadrupole_coupling_size_MHz": 8.22, "highest_NQR_line_MHz": 2.42}, "O7": {"Vzz_1e21_V_per_m2": 16.1, "asymmetry": 0.77, "isotope": "17O", "quadrupole_coupling_size_MHz": 9.97, "highest_NQR_line_MHz": 2.74}, "O8": {"Vzz_1e21_V_per_m2": 16.2, "asymmetry": 0.56, "isotope": "17O", "quadrupole_coupling_size_MHz": 10.1, "highest_NQR_line_MHz": 2.86}}}, "structure": {"cell": {"a": 8.155, "c": 22.857}, "sites": [["Mg", "3a", 0, 0, 0.0006], ["Pt", "3a", 0, 0, 0.2002], ["Pt", "3a", 0, 0, 0.5154], ["Pt", "3a", 0, 0, 0.7141], ["S", "9b", 0.0312, 0.3636, 0.2716], ["S", "9b", 0.0318, 0.653, 0.7766], ["O", "9b", 0.0285, 0.8113, 0.056], ["O", "9b", 0.059, 0.2196, 0.9413], ["O", "9b", 0.1006, 0.2416, 0.5611], ["O", "9b", 0.1013, 0.5342, 0.9184], ["O", "9b", 0.1204, 0.433, 0.328], ["O", "9b", 0.1596, 0.7335, 0.4396], ["O", "9b", 0.1837, 0.7585, 0.8229], ["O", "9b", 0.2143, 0.7799, 0.1296]], "relaxed_in": "r²SCAN", "starting_structure": "a guess, made by putting other elements into another crystal's structure, and relaxing or resizing it with learned potentials"}, "ground_state": {"method": "r²SCAN", "program": "dft", "energy_above_hull_meV_per_atom": 16, "magnetic_order": "ferromagnetic", "kind_of_order_is_decided_in_this_method": false}, "notes_on_the_results": {"notes": ["In 10²¹ V/m², Vzz comes out as −2.44 (asymmetry 0.00) at Pt1, −2.48 (asymmetry 0.00) at Pt2 and +3.26 (asymmetry 0.00) at Pt3. That isn't given as a value, since it's what is left of large parts that cancel, on which our codes have disagreed.", "Where the asymmetry is near 1, Vzz's sign and axis say little.", "The remaining notes are on the crystal's structure and ground state.", "The magnetic order is undecided, since the lowest states are too close to rank with confidence. The spins lie 8.2 Å or more apart and hardly couple, so they would be paramagnetic at all but the lowest temperatures.", "Without a U, the gap in r²SCAN of a compound with moments on an open d shell can be several times too narrow."]}, "run_times": {"this_property": ["r²SCAN single point with electric field gradients (34 atoms, 108 k-points, spin-polarised): 57 s on 16 vCPUs (AMD EPYC)."]}}